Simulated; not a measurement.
{"formula": "Rh13Al2", "space_group": "P-1", "property": "relaxed structure and formation energy", "method": {"name": "r²SCAN", "program": "dft", "known_error": "On alloys and other crystals with few anions or none in our tests, it missed measured formation enthalpies by 0.05 eV per atom and volumes by 1.5% on average. Its competing phases and elements may have used any of our builds. Put on one zero, their energies agreed within 0.13 meV per atom in nine of ten, but about one magnetic run in fifty ended in another state."}, "notes": ["A learned potential took the relaxation's first steps, and DFT finished it. No distortion of lower symmetry was looked for, except any that an order of spins or orbitals brings, so the crystal may be unstable against one.", "The hull is built from a list of measured and predicted phases of these elements, in the same method. Most of those were relaxed by a learned potential and then loosely by DFT, which in a few left the potential's cell as it was.", "In our tests the cohesive energies of 22 transition metals missed by 0.4 eV per atom on average, and a compound carries its elements' errors in proportion.", "The states at the Fermi level are averaged over about 0.1 eV.", "A label such as Rh1 counts that element's sites, in the structure's order.", "The formation energy is relative to fcc Rh and fcc Al.", "Our list of phases has no other structure of this formula, so none was compared."], "structure": {"cell": {"a": 4.646, "b": 5.983, "c": 8.081, "alpha": 72.78, "beta": 73.52, "gamma": 82.9}, "sites": [["Rh", "1a", 0, 0, 0], ["Rh", "2i", 0.0687, 0.4049, 0.7332], ["Rh", "2i", 0.1393, 0.8022, 0.4684], ["Rh", "2i", 0.2018, 0.1987, 0.2008], ["Rh", "2i", 0.2647, 0.5972, 0.9333], ["Rh", "2i", 0.4007, 0.396, 0.4016], ["Rh", "2i", 0.4639, 0.8038, 0.132], ["Al", "2i", 0.3233, 0.0014, 0.6747]], "relaxed_in": "r²SCAN", "before_relaxation": {"source": "a calculated one from the Alexandria database", "space_group": "P-1", "cell": {"a": 4.693, "b": 6.043, "c": 8.164, "alpha": 72.77, "beta": 73.53, "gamma": 82.94}, "sites": [["Rh", "1a", 0, 0, 0], ["Rh", "2i", 0.069, 0.4041, 0.7326], ["Rh", "2i", 0.1404, 0.8034, 0.468], ["Rh", "2i", 0.2011, 0.1989, 0.2008], ["Rh", "2i", 0.2649, 0.5978, 0.9329], ["Rh", "2i", 0.4003, 0.3944, 0.4021], ["Rh", "2i", 0.4643, 0.8034, 0.1323], ["Al", "2i", 0.3228, 0.0012, 0.6757]]}}, "values": {"formation_energy_eV_per_atom": -0.259, "energy_above_hull_meV_per_atom": 53, "cohesive_energy_eV_per_atom": 5.45, "band_gap_eV": 0.0, "states_at_fermi_level_per_eV_per_atom": 1.0, "unenhanced_sommerfeld_coefficient_mJ_per_K2_per_mol_of_atoms": 2.35, "density_g_per_cm3": 11.24, "volume_Å3_per_atom": 13.7, "magnetic_order": "none", "dimensions_of_bonding": 3, "is_polar": false, "nearest_neighbours_Å": {"Rh–Al": 2.63, "Rh–Rh": 2.64}, "neighbours": {"Rh1": "2 Al at 2.63 Å and 10 Rh at 2.66 to 2.71 Å [cuboctahedron]", "Rh2, Rh5 and Rh7": "11 Rh at 2.64 to 2.74 Å and 1 Al at 2.65 to 2.67 Å [cuboctahedron]", "Rh3": "9 Rh at 2.64 to 2.74 Å and 3 Al (1 at 2.68, 1 at 2.69 and 1 at 2.71 Å) [cuboctahedron]", "Rh4": "2 Al at 2.65 and 2.68 Å and 10 Rh at 2.66 to 2.70 Å [cuboctahedron]", "Rh6": "10 Rh at 2.64 to 2.73 Å and 2 Al at 2.69 and 2.71 Å [cuboctahedron]", "Al": "11 Rh at 2.63 to 2.71 Å and 1 Al at 2.84 Å [cuboctahedron]"}, "lowest_mixture_of_other_formulas": [{"formula": "Rh", "share_of_atoms": 0.733}, {"formula": "RhAl", "space_group": "Pm-3m", "share_of_atoms": 0.267, "formation_energy_eV_per_atom": -1.167, "structure_is_from": "the Materials Project"}], "energy_above_that_mixture_meV_per_atom": 53}, "notes_on_the_results": {"notes": ["No lower state came from starting with parallel or opposed spins."]}, "run_times": {"relaxation_and_ground_state": ["The learned potential PET-MAD, first guess at the structure, which DFT may not use (15 atoms): 18 s on 4 vCPUs (AMD EPYC).", "r²SCAN single point, 14 runs (15 atoms): from 17 s (160 k-points, light settings) to 3.2 min (160 k-points, spin-polarised, light settings) on 4 vCPUs, summing to 16 min.", "r²SCAN single point (15 atoms, 490 k-points): 31 s on 16 vCPUs (AMD EPYC).", "r²SCAN relaxation (15 atoms, 216 k-points, 5 steps): 24 s on 16 vCPUs (AMD EPYC).", "r²SCAN single point with band energies (15 atoms, 270 k-points, bands at 574 k-points): 2.8 min on 4 vCPUs (Intel Xeon 6975P-C).", "Together these used 90 vCPU-minutes."]}}